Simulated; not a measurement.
{"formula": "Li4RhH6", "space_group": "R-3c", "property": "plasma frequency and Fermi velocity", "method": {"name": "r²SCAN", "program": "The DFT code and BoltzTraP2 26.3.1", "known_error": "In our tests on 28 metals, its plasma frequencies missed the measured ones by 13% in the median and were mostly too high, most of all in the magnets Fe and FeSn, at 1.7 and 2.6 times the measured."}, "notes": ["BoltzTraP2 interpolated the bands from 125 irreducible k-points. The sums over the Fermi surface are at 300 K, without spin–orbit coupling. The plasma frequency is Drude's, unscreened. All electrons are taken to have one mean free path λ, which isn't calculated. Correlations that make electrons heavier are left out."], "structure": {"cell": {"a": 8.118, "c": 9.945}, "sites": [["Li", "6a", 0, 0, 0.25], ["Li", "18e", 0.3792, 0, 0.25], ["Rh", "6b", 0, 0, 0], ["H", "36f", 0.042, 0.1877, 0.3997]], "relaxed_in": "r²SCAN", "starting_structure": "a calculated one from the Alexandria database"}, "values": {"plasma_frequency_eV": 3.35, "rms_fermi_velocity_1e5_m_per_s": 4.39, "resistivity_times_mean_free_path_1e-16_ohm_m2": 20.4, "lowest_plasma_frequency_eV": 3.34, "highest_plasma_frequency_eV": 3.38, "resistivity_times_mean_free_path_along_best_axis_1e-16_ohm_m2": 19.0, "resistivity_times_mean_free_path_along_worst_axis_1e-16_ohm_m2": 21.2}, "ground_state": {"method": "r²SCAN", "program": "dft", "energy_above_hull_meV_per_atom": 36, "magnetic_order": "none"}, "notes_on_the_results": {"notes": ["The plasma frequency is 3.34 eV in the ab plane and 3.38 along c, with a root mean square of 3.35. On their own k-mesh, these sums have 0.19 states per eV and atom at the Fermi level.", "The resistivity times λ is 21.2 × 10⁻¹⁶ Ω m² in the ab plane and 19.0 along c, with a harmonic mean of 20.4.", "The remaining notes are on the crystal's structure and ground state.", "The ground state's Fermi level lies about 1.0 eV above a gap of about 2.9 eV, with 2 electrons between them for every 22 atoms."]}, "run_times": {"this_property": ["r²SCAN single point with band energies, 3 runs (22 atoms, 256 k-points): from 4 s (bands at 58 k-points) to 18 s (bands at 320 k-points) on 16 vCPUs (Intel Xeon), summing to 35 s.", "BoltzTraP2, band interpolation and Boltzmann transport, 2 runs (22 atoms, 3 bands): 2 s (58 irreducible k-points) and 2 s (125 irreducible k-points) on 4 vCPUs (AMD EPYC).", "Together these used 9.6 vCPU-minutes."]}}